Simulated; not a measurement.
{"material": "amorphous Zr₄₉Al₄₀Ta₁₁ oxide", "family": "amorphous high-κ oxides", "design": {"base": "Zr", "second": "Al", "second_percent": 40, "third": "Ta", "third_percent": 11, "fourth": null, "fourth_percent": 0, "nitrogen": 0}, "nominal_atomic_percent": {"Al": 14.01, "O": 64.97, "Ta": 3.85, "Zr": 17.16}, "method": "One cell of this glass, which learned potentials quenched from the melt and DFT then relaxed. One cell's values scatter about the glass's. Springs kept the hot anions from pairing. So fast a quench leaves more disorder than a real glass has, and the composition may really crystallise or unmix. VASP then calculated the cells in r²SCAN+rVV10 at one k-point, without spin. A cell counts as relaxed if no force is over 0.15 eV/Å. A learned potential proposes how the ions follow a strain or a field, and directions in which it slides are pinned. That can leave one cell's modulus a fifth too high. The moduli are Voigt's averages, an upper bound. Neighbours are counted within 1.32 times the cation's usual distance to its three nearest anions, and their means are over the cations. The mean bond length averages each kind of bond's median. The formation energy is from the elements' crystals and molecules, whose runs had their own cutoff and k-meshes, with no correction. The electrons' responses are plain r²SCAN's. The spectrum is of independent electrons on a finer mesh, with the empty bands raised by HSE06's shift. Tauc's line is fitted where α is 30,000 to 200,000 per cm, and no gap is given where it ends well below the cells' lowest transitions. The index is at 633 nm, from ε∞ in a finite field, with that spectrum's dispersion.", "check_against_measurements": {"summary": "Against measurements on dense films and bulk glasses of oxides and oxynitrides, this method's mean error, and its root-mean-square error in a change, were: density 1% low and 5% (45 cases); Young's modulus 18% low and 21% (29 cases); index 1% high and 3% (34 cases); dielectric constant κ 3% low and 37% (76 cases); Tauc gap 13% low and 23% (31 cases, and 1 with no value). Over amorphous materials of all sorts, they were 1% high and 2% for 50 bond lengths, and 1% high and 13% for 53 coordination numbers. No formation energy or thermal conductivity was compared.", "properties": {"density": {"bar": "met", "least_change_taken_as_resolved": "12%"}, "Young's modulus": {"bar": "missed, with an error in a change of 21% (23% among films), against a bar of 11% and 64% for predicting no change", "least_change_taken_as_resolved": "26%"}, "refractive index": {"bar": "missed, with an error in a change of 4.1% among films, against a bar of 3.5% and 19% for predicting no change", "least_change_taken_as_resolved": "7%"}, "dielectric constant κ": {"bar": "missed, with an error in a change of 37% (45% among films), against a bar of 15% and 90% for predicting no change", "least_change_taken_as_resolved": "57%"}, "Tauc gap": {"bar": "missed, with an error in a change of 23%, against a bar of 9% and 39% for predicting no change", "least_change_taken_as_resolved": "26%"}, "mean bond length": {"bar": "missed, with an error in a change of 2.7% among films, against a bar of 2% and 22% for predicting no change", "least_change_taken_as_resolved": "4%"}, "mean coordination number": {"bar": "missed, with an error in a change of 13% (15% among films), against a bar of 10% and 69% for predicting no change", "least_change_taken_as_resolved": "17%"}}}, "known_limit": "In the comparison with measurements, five of nine films with much La or Zr had a calculated κ of 1.6 to 1.8 times the measured one, though two of LaLuO₃ had a third too little. So a rise in κ that comes from adding either may not be real.", "atoms_in_the_cell": {"Al": 14, "O": 65, "Ta": 4, "Zr": 17}, "density_g_per_cm3": 5.172, "youngs_modulus_gpa": 144.038, "mean_coordination": 5.629, "mean_bond_length_angstrom": 2.005, "formation_energy_ev_per_atom": -3.422, "static_dielectric_constant": 17.779, "refractive_index": 2.016, "tauc_gap_ev": 5.132, "bulk_modulus_gpa": 137.089, "shear_modulus_gpa": 54.359, "electronic_dielectric_constant": 3.944, "hse06_gap_between_levels_at_gamma_ev": 5.297, "failures": [], "structure_from_the_learned_potential": {"cubic_cell_side_angstrom": 10.596, "positions_angstrom": {"Al": [[5.284, 1.307, 3.452], [0.654, 1.731, 4.261], [4.602, 2.358, 5.703], [3.795, 8.287, 0.89], [1.39, 7.669, 9.535], [5.545, 6.457, 5.292], [5.038, 4.527, 0.235], [0.173, 4.649, 9.472], [8.356, 10.172, 7.446], [7.192, 7.113, 7.946], [6.971, 9.602, 4.993], [10.274, 9.855, 4.819], [8.723, 4.198, 7.183], [4.272, 7.163, 8.653]], "O": [[0.935, 3.383, 10.554], [9.454, 4.902, 0.022], [1.377, 0.299, 5.105], [8.512, 5.091, 2.788], [2.544, 9.058, 1.873], [6.527, 4.836, 1.126], [8.256, 1.395, 7.699], [3.335, 8.976, 4.535], [3.108, 9.471, 7.09], [5.576, 8.344, 8.32], [0.194, 3.658, 2.629], [7.514, 7.216, 9.765], [3.979, 1.053, 4.714], [7.164, 7.681, 1.805], [9.662, 7.12, 2.199], [6.376, 7.967, 4.871], [3.828, 3.893, 6.172], [9.869, 10.395, 6.525], [2.727, 4.24, 3.476], [3.117, 7.798, 9.873], [10.018, 1.124, 1.069], [1.815, 6.403, 1.38], [8.59, 9.203, 4.219], [0.793, 0.671, 9.15], [5.868, 2.75, 4.54], [3.074, 1.918, 0.624], [8.858, 9.473, 1.209], [10.383, 3.845, 7.933], [0.653, 9.408, 3.295], [0.568, 8.453, 0.305], [0.677, 8.478, 5.81], [6.653, 0.228, 3.799], [1.817, 1.506, 2.947], [5.047, 9.358, 0.367], [3.932, 6.382, 4.615], [7.049, 3.803, 7.817], [8.126, 2.571, 10.221], [5.898, 6.075, 6.994], [6.495, 5.563, 4.145], [8.862, 3.978, 5.456], [6.184, 0.414, 9.328], [4.245, 0.223, 2.411], [6.69, 10.202, 6.603], [5.428, 2.461, 2.047], [0.641, 6.235, 8.899], [9.755, 0.886, 4.016], [5.19, 1.938, 7.321], [0.787, 3.201, 5.165], [6.848, 0.379, 1.169], [3.623, 4.583, 1.238], [8.176, 2.456, 2.527], [3.691, 0.542, 9.253], [5.295, 3.082, 9.77], [8.519, 9.875, 9.262], [4.91, 5.667, 9.434], [0.924, 5.706, 6.064], [1.614, 6.859, 3.73], [2.836, 3.907, 8.576], [3.243, 6.664, 7.332], [9.38, 6.644, 5.01], [4.449, 7.002, 1.875], [2.005, 1.822, 7.238], [0.553, 8.729, 8.373], [8.609, 5.903, 7.638], [8.362, 8.305, 7.216]], "Ta": [[7.041, 2.118, 8.827], [0.769, 7.839, 2.187], [3.166, 5.95, 2.773], [2.693, 10.322, 3.467]], "Zr": [[4.905, 0.928, 0.506], [10.163, 10.157, 10.325], [2.121, 3.221, 1.836], [8.047, 6.152, 0.801], [6.763, 3.821, 3.051], [10.129, 7.191, 7.075], [7.942, 7.098, 3.687], [1.772, 3.923, 6.764], [4.929, 4.258, 7.896], [9.496, 3.064, 1.114], [8.394, 0.337, 2.577], [2.502, 7.524, 5.677], [2.293, 2.047, 9.318], [1.26, 10.426, 7.183], [7.077, 9.199, 0.131], [4.866, 10.301, 7.771], [10.204, 4.828, 4.371]]}}, "structure_relaxed_by_dft": {"cubic_cell_side_angstrom": 10.583, "positions_angstrom": {"Al": [[5.268, 1.306, 3.444], [0.653, 1.752, 4.244], [4.586, 2.348, 5.7], [3.803, 8.28, 0.898], [1.39, 7.656, 9.507], [5.54, 6.451, 5.289], [5.039, 4.515, 0.24], [0.168, 4.643, 9.458], [8.35, 10.164, 7.438], [7.185, 7.106, 7.936], [6.961, 9.597, 4.987], [10.266, 9.846, 4.807], [8.712, 4.183, 7.179], [4.264, 7.15, 8.662]], "O": [[0.928, 3.378, 10.532], [9.437, 4.892, 0.015], [1.376, 0.31, 5.092], [8.505, 5.078, 2.782], [2.54, 9.032, 1.87], [6.527, 4.827, 1.127], [8.26, 1.404, 7.674], [3.338, 8.966, 4.536], [3.1, 9.444, 7.095], [5.572, 8.324, 8.316], [0.19, 3.62, 2.644], [7.51, 7.212, 9.75], [3.965, 1.043, 4.71], [7.144, 7.684, 1.798], [9.636, 7.103, 2.187], [6.365, 7.963, 4.87], [3.828, 3.891, 6.161], [9.859, 10.386, 6.514], [2.735, 4.225, 3.485], [3.111, 7.781, 9.879], [9.998, 1.127, 1.062], [1.784, 6.345, 1.407], [8.579, 9.197, 4.214], [0.803, 0.66, 9.133], [5.849, 2.741, 4.536], [3.066, 1.921, 0.622], [8.864, 9.452, 1.209], [10.37, 3.835, 7.922], [0.649, 9.408, 3.279], [0.571, 8.423, 0.295], [0.672, 8.478, 5.785], [6.637, 0.227, 3.787], [1.818, 1.504, 2.935], [5.044, 9.347, 0.363], [3.923, 6.377, 4.63], [7.041, 3.799, 7.804], [8.103, 2.567, 10.206], [5.899, 6.071, 6.987], [6.486, 5.565, 4.135], [8.839, 3.975, 5.447], [6.185, 0.398, 9.311], [4.236, 0.223, 2.399], [6.683, 10.201, 6.597], [5.419, 2.46, 2.042], [0.649, 6.216, 8.88], [9.749, 0.89, 4.011], [5.181, 1.93, 7.319], [0.788, 3.208, 5.168], [6.849, 0.38, 1.158], [3.63, 4.572, 1.245], [8.152, 2.448, 2.528], [3.697, 0.544, 9.242], [5.287, 3.074, 9.761], [8.519, 9.869, 9.246], [4.916, 5.66, 9.436], [0.926, 5.717, 6.058], [1.62, 6.875, 3.736], [2.84, 3.913, 8.571], [3.244, 6.635, 7.341], [9.368, 6.642, 4.998], [4.444, 6.982, 1.87], [2.014, 1.831, 7.226], [0.551, 8.704, 8.344], [8.599, 5.892, 7.632], [8.342, 8.3, 7.198]], "Ta": [[7.024, 2.105, 8.803], [0.76, 7.826, 2.182], [3.164, 5.94, 2.786], [2.681, 10.307, 3.463]], "Zr": [[4.902, 0.932, 0.507], [10.157, 10.141, 10.318], [2.117, 3.225, 1.825], [8.042, 6.149, 0.802], [6.748, 3.817, 3.051], [10.108, 7.184, 7.051], [7.928, 7.104, 3.678], [1.779, 3.941, 6.755], [4.926, 4.263, 7.884], [9.466, 3.062, 1.112], [8.385, 0.339, 2.574], [2.5, 7.524, 5.689], [2.294, 2.05, 9.306], [1.256, 10.425, 7.17], [7.072, 9.182, 0.128], [4.86, 10.282, 7.765], [10.181, 4.818, 4.363]]}}, "run_times": ["melt and quench on the learned potential PET-MAD-S 1.6 (with VASP's single points, to correct its pressure), 6 runs (100 to 102 atoms): 6,458 to 7,736 s each on 4 vCPUs (AMD EPYC).", "r²SCAN+rVV10 relaxation in VASP, 6 runs (100 to 102 atoms): 340 to 613 s each on 16 vCPUs (AMD EPYC).", "r²SCAN response to a field in VASP, 4 runs (100 atoms): 1,298 to 2,532 s each on 16 vCPUs (AMD EPYC, Intel Xeon).", "r²SCAN+rVV10 force constants in VASP, 4 runs (100 atoms): 421 to 765 s each on 16 vCPUs (AMD EPYC, Intel Xeon).", "r²SCAN+rVV10 elastic constants in VASP, 5 runs (100 atoms): 633 to 1,520 s each on 16 vCPUs (AMD EPYC, Intel Xeon).", "HSE06 levels in VASP, 4 runs (100 atoms): 234 to 280 s each on 16 vCPUs (AMD EPYC).", "r²SCAN optical spectrum in VASP, 4 runs (100 atoms): 680 to 1,077 s each on 16 vCPUs (AMD EPYC).", "r²SCAN+rVV10 elastic constants in VASP, with no result: 881 s on 16 vCPUs (AMD EPYC)."]}